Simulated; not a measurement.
{"formula": "SrPt4Ag", "space_group": "F-43m", "property": "surface energy and work function", "of": {"face": "(1 0 0)", "terminations": ["2 Pt, with Sr at 0.95 Å beneath it as cut", "Ag, with 2 Pt at 0.96 Å beneath it as cut"]}, "method": {"name": "r²SCAN on a slab", "program": "dft", "known_error": "In our r²SCAN tests, work functions were 0.2 eV too low on average and up to 0.7 (37 faces of 16 crystals), and five elements' mean surface energies within 21% of measurement; compounds' are untested."}, "notes": ["The surface stress is rough: in our test on one face of a metal, it went from 0.8 to 1.9 N/m with the mesh and the thickness.", "The cut breaks 20.6 Pt–Ag (3.16 Å), 13.7 Pt–Pt (2.70 Å), 13.7 Sr–Pt (3.16 Å) and 6.9 Sr–Ag (3.30 Å) bonds per nm², for the two new faces together.", "The slab's two sides differ, so its energy and stress are their means, and any pair of numbers is in the order of the terminations.", "The slab is bare and stoichiometric. A learned potential (PET-OMat) chose its cut and starting positions, from which r²SCAN relaxed it, with its middle held. A reconstruction may have been missed, and no other thickness was tried.", "The values leave out spin–orbit coupling."], "structure": {"cell": {"a": 7.628}, "sites": [["Sr", "4a", 0, 0, 0], ["Pt", "16e", 0.6246, 0.6246, 0.6246], ["Ag", "4c", 0.25, 0.25, 0.25]], "relaxed_in": "r²SCAN", "starting_structure": "a calculated one from the Alexandria database", "slab": {"atoms": 24, "thickness_A": 15.3, "surface_cell": {"a": 5.39, "b": 5.39, "gamma": 90.0}}}, "values": {"mean_surface_energy_J_per_m2": 1.45, "work_function_eV": [4.58, 4.6], "mean_tensile_surface_stress_averaged_over_directions_N_per_m": 1.1, "outer_atoms_move_out_from_slab_middle_A": [{"Pt": -0.16}, {"Ag": -0.35}]}, "ground_state": {"method": "r²SCAN", "program": "dft", "energy_above_hull_meV_per_atom": 20, "magnetic_order": "none"}, "notes_on_the_results": {"notes": ["Another cut of this face gives 1.4 J/m²."]}, "run_times": {"this_property": ["The learned potential PET-OMat, first guess at the structure, which DFT may not use (6 atoms): 17 s on 4 vCPUs (AMD EPYC).", "The learned potential PET-OMat, screening and relaxations of candidate slabs, 3 runs (at most 112 atoms): from 43 s (1 face) to 3.0 min (7 faces) on 16 vCPUs, summing to 4.5 min.", "r²SCAN relaxation in a fixed cell, 6 runs (cell with vacuum): from 15 s (24 atoms, 49 k-points, 4 steps) to 94 s (48 atoms, 28 k-points, 5 steps) on 16 vCPUs (AMD EPYC), summing to 4.5 min.", "r²SCAN single point, 8 runs: from 18 s (24 atoms, 121 k-points, cell with vacuum) to 1.7 min (48 atoms, 66 k-points, cell with vacuum) on 16 vCPUs (AMD EPYC), summing to 7.3 min.", "r²SCAN single point, 3 runs (6 atoms): from 93 s (1,815 k-points) to 3.4 min (2,200 k-points) on 4 vCPUs (Intel Xeon), summing to 6.7 min.", "Together these used 4.8 vCPU-hours.", "These runs were for 6 cuts of its faces together."]}}